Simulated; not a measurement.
{"formula": "RbClO3", "space_group": "R3m", "property": "relaxed structure and ground state", "method": {"name": "rev-vdW-DF2", "program": "VASP 6.6.1", "in_general": "The crystal is relaxed with density functional theory in VASP, a plane-wave PAW code, using rev-vdW-DF2, a nonlocal van der Waals functional, with spin. DFT starts from a learned potential's guess (PET-MAD or PET-OMat) where that lies near the starting structure, and from the starting structure too where the guess goes far. A few collinear magnetic orders are tried wherever a moment survives, and the relaxation keeps the starting symmetry unless such an order lowers it. All this is at 0 K, for perfectly ordered crystals, without zero-point energy, spin–orbit coupling or a Hubbard U. VASP gives the energies, forces and stresses, and our own optimiser moves the atoms and the cell, with the stress corrected for the finite cutoff."}, "values": {"volume_Å3_per_atom": 17.2, "density_g_per_cm3": 3.26, "formation_energy_eV_per_atom": -0.838, "band_gap_eV": 5.04, "least_direct_gap_eV": 5.04, "magnetic_order": "none"}, "structure": {"cell": {"a": 6.054, "c": 8.129}, "sites": [["Rb", "3a", 0, 0, 0], ["Cl", "3a", 0, 0, 0.4657], ["O", "9b", 0.1335, 0.8665, 0.3943]], "relaxed_in": "rev-vdW-DF2", "starting_structure": "a measured one from the Crystallography Open Database", "before_relaxation": {"space_group": "R3m", "cell": {"a": 6.092, "c": 8.173}, "sites": [["Rb", "3a", 0, 0, 0], ["Cl", "3a", 0, 0, 0.4668], ["O", "9b", 0.1296, 0.8704, 0.3981]]}}, "measured": ["Measured at an unlisted temperature: a = 6.092 Å and c = 8.173 Å (Brunton, Materials Research Bulletin 8, 791, 1973; COD 1524107). The relaxed volume is 1.8% smaller. In the measured cell, the relaxed fractional coordinates put every atom within 0.05 Å of its measured place. One Cl atom's 3 nearest O in the measured crystal lie at a mean of 1.48 Å, and in the relaxed one the same atoms lie at a mean of 1.52 Å. Either the calculation or the measurement may be at fault, since published coordinates are often much less sure than the cell."], "notes_on_the_results": {"notes": ["Relaxed RbClO₃: space group R3m, 5 atoms in the primitive cell, 17.20 Å³ per atom, 3.26 g/cm³", "Neighbours: Rb has 12 O (3 at 3.05, 6 at 3.09 and 3 at 3.50 Å) [distorted RbO₁₂ cuboctahedron]. Cl has 3 O at 1.52 Å. O has 1 Cl at 1.52 Å and 4 Rb (1 at 3.05, 2 at 3.09 and 1 at 3.50 Å). The shortest Rb–Cl distance is 3.66 Å.", "Formation energy: −0.838 eV per atom, from bcc Rb (space group Im-3m), Cl₂ molecules and O₂ molecules.", "Magnetism: no moments survive from a start with parallel spins.", "Band gap (rev-vdW-DF2): 5.04 eV, direct, at the zone-boundary point k = (0, 0, 1.5). Here k is in the reciprocal axes of the conventional cell."]}, "run_times": {"this_calculation": ["VASP, rev-vdW-DF2 single point, 2 runs (5 atoms): 15 s (54 k-points, spin-polarised, light settings) and 26 s (256 k-points) on 16 vCPUs (Intel Xeon).", "The learned potential PET-OMat, finite-difference Hessian to precondition DFT's relaxation (5 atoms): 12 s on 4 vCPUs (Intel Xeon).", "VASP, rev-vdW-DF2 relaxation (5 atoms, 54 k-points, 3 steps): 41 s on 16 vCPUs (Intel Xeon).", "VASP, rev-vdW-DF2 single point with band energies (5 atoms, 108 k-points, bands at 103 k-points): 35 s on 16 vCPUs (Intel Xeon).", "Together these used 32 vCPU-minutes."]}}